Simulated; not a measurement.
{"title": "H• breaking the Ge–Ge back bond of (*Ge)₂(*GeI)GeI, on Ge(100)-(2×1), with one I on each dimer atom", "sort": "a radical's attack on a back bond", "process": "chemical etching, by neutral molecules or atoms in a vacuum, with no ions, light or solvent", "equation": "(*Ge)₂(*GeI)GeI + H(g) → Ge49–H81–Ge41, with the radical bridging the two atoms whose bond has parted", "notation": "A star marks an atom that is bound to the rest of the solid, a dot a dangling bond, and (g) one molecule or atom in the gas.", "surface": "Ge(100)-(2×1), with one I on each dimer atom. It was made from the H-ended face, with I in place of each H.", "molecules": ["H, hydrogen atom"], "series": [{"series": "A radical breaks one of a surface atom's bonds (the surface: Ge(100)-(2×1), with one I on each dimer atom; the site: 1; the bond: to *Ge (a back bond); the atom's end groups: I; the atom's bonds to the solid: 3; the atom that the radical attacks: the reacting one)", "what_changes": "the etchant", "here": "H"}, {"series": "A radical breaks one of a surface atom's bonds (the etchant: H; the surface: Ge(100)-(2×1), with one I on each dimer atom; the site: 1; the atom's end groups: I; the atom's bonds to the solid: 3; the atom that the radical attacks: the reacting one; the kind of bond: one to the solid)", "what_changes": "the bond", "here": "to *Ge (a back bond)"}, {"series": "A radical breaks one of a surface atom's bonds (the etchant: H; the atom's end groups: I; the atom's bonds to the solid: 3; the atom that the radical attacks: the reacting one; the kind of bond: one to the solid)", "what_changes": "the surface and its site, and where an atom has unlike bonds the one that breaks", "here": "Ge(100)-(2×1), with one I on each dimer atom; site 1; (*Ge)₂(*GeI)GeI; bond to *Ge (a back bond)"}, {"series": "A radical breaks one of a surface atom's bonds (the etchant: H; the surface: Ge(100)-(2×1), with one X on each dimer atom; the site: 1; the bond: to *Ge (a back bond); the atom's end groups: X; the atom's bonds to the solid: 3; the atom that the radical attacks: the reacting one)", "what_changes": "the halogen X", "here": "I"}], "method": {"slab": "The slab was cut from the bulk crystal, with 7 atomic layers and an H-capped back. The lowest 2 layers and their H are held. For this record DFT relaxed all but the 32 held atoms of the slab's 80 (Ge₅₆H₁₆I₈), in a periodic cell of 11.31 by 11.31 Å at 90° (1.28 nm²) that is 25 Å high.", "dft": "Plane-wave PAW DFT, with a cutoff of 510 eV (around which the plane waves fade out), a 2×2 mesh of k-points shifted from Γ by 0.5 and 0.5 of a step, Gaussian smearing of 0.01 eV and a dipole correction. Each gas is one molecule in a box, at the same cutoff. Structures were converged on r²SCAN+rVV10's own forces, to 0.03 eV/Å unless a doubt says otherwise, by our optimiser, in which a learned potential only chooses the next point. Each energy is then a single point with a search for lower electronic states, magnetic ones included. The values in HSE06-D3(BJ), rev-vdW-DF2 and RPBE are such single points on r²SCAN+rVV10's structures, and not those methods' own minima or saddles. RPBE has no dispersion term, so can put a state that dispersion binds, as it does a large adsorbed molecule, far too high.", "search": "Paths were searched with the potential PET-MAD (PET-MAD-S 1.6, learned from r²SCAN without spin), with D3(BJ) added. From 2 choices of reacting atoms it relaxed 80 poses with the bonds half made, tried to climb from 5 of them to saddles, and drove the bonds from 26 other starts, and found 0 paths. A path, or another reaction altogether, may exist. Beside those counts, a second search from 24 new starts, with another learned potential, offered DFT no further path. Paths that begin after some other reaction were refused. Products with no other broken bond were also sought from every side of the bond. In a further try DFT led the etchant to the bond along 5 open lines, which PET-MAD had helped to choose. On a line, one of the etchant's atoms was held near points 0.2 Å apart while the rest relaxed roughly, and was then let go. Saddles were sought freely from the humps of any line that ended as asked. Of 5 starts, none gave the step's new bonds with no other change, and 5 took the etchant to another atom or bond. DFT then repeated 3 refused starts, from this try or the earlier searches, with the same step at any atom that is equivalent by symmetry now counting. That gave no whole path that could be used.", "zero_point_terms": "They are harmonic, from the vibrations of 9 atoms at and around the reacting bonds, with all the others held.", "warnings": "The optimiser's points go through the program's interface for dynamics, which can warn of a trajectory's energy whenever the search jumps to an unrelated structure. A real change of electronic state at a given structure shows against its single point, and is then listed as a doubt."}, "known_errors": ["For five abstractions of H from silanes and germane by H or Br atoms in the gas, whose measured activation energies are 0.03 to 0.22 eV, r²SCAN+rVV10 and HSE06-D3(BJ) gave no barrier, and CCSD(T) on r²SCAN+rVV10's paths was 67% too low, so all missed our mark. The highest step of one atom's removal didn't predict the measured activation energies of eight whole etches of Si and SiO₂, and missed our mark. Three of those, all by halogens or their atoms, had a stage for which no path to a stable product was found, and the other five were off by 0.8 eV on average (about 80%).", "In a random 44 steps with a whole barrier, a harder search from another seed moved that by a mean 0.04 eV (3%), and lowered no highest saddle by over 0.05 eV, but in two it found only a barrier 0.3 or 0.5 eV (5 or 48%) higher. Of eight with a partial or stray path, it lowered one by 1.05 eV (75% of those barriers' mean). Of 11 with no barrier, it gave a saddle in one. ", "Energies are electronic ones, extrapolated to no smearing, with no zero-point, thermal or entropy terms and no spin–orbit coupling. They hold for this slab and coverage, and the slab's size wasn't varied for this case.", "So the lack of a path doesn't show that this step is hard."], "doubts": ["Semilocal DFT spreads an unpaired electron too widely, which usually lowers a radical's barriers, and can remove them.", "Some of these results are doubtful; see the notes after them."], "reacting_bonds": {"mechanism_searched": "The radical binds to the reacting Ge atom, and the bond parts. An attack on the bond's other atom is another step.", "where_the_product's_search_began": "directly", "bonds_to_form": ["Ge49–H81"], "bonds_to_break": ["Ge49–Ge41"]}, "outcome": "No path for this step was found, so the barrier is unknown. The search ended thus: “The search with the potential found no path.” The product is the lowest that a separate search with the potential found, relaxed by DFT.", "values": [{"quantity": "barrier", "definition": "No path was found.", "eV": null}, {"quantity": "reaction energy", "definition": "The energy of the surface after the step less that of the reactants apart. It's negative where the step releases energy.", "eV": {"r²SCAN+rVV10": -1.12, "HSE06-D3(BJ)": -0.91, "rev-vdW-DF2": -1.39, "RPBE": -1.11}, "agreement": "The slab's 3 methods with dispersion agree on the sign, and span 0.48 eV, or 43% of r²SCAN+rVV10's value. RPBE, without dispersion, has the same sign as r²SCAN+rVV10.", "zero_point_term_to_add_eV": {"r²SCAN+rVV10": 0.15}}], "states": {"about": "All of these are r²SCAN+rVV10's, unless a key names another method. An atom's number is its place in the cell, and a bonded neighbour is any atom within about 1.3 times the sum of the covalent radii, which at a saddle can be a mere contact. Energies count from the surface before the step, with any arriving gas far away. Bader's charges are left out where their basins were doubtful, and on a slab with covalent bonds between like atoms, where their signs can mislead. Löwdin's are on another scale, and are too positive by the electrons that their orbitals miss, as their mean shows. Atoms' moments are Hirshfeld's. A slab's gap and edges are those of the whole thin slab at its k-points, surface states and underside included, so they aren't the material's own. Those points omit Γ, so they can overstate even the slab's gap, and serve only to compare states. The dipole is the whole cell's, and is positive where its positive end is on top.", "in_order": [{"state": "the surface before the step", "is": "a minimum", "lengths_Å": {"Ge49–Ge41": 2.43}, "bonded_neighbours_Å": {"Ge41": "Ge49 2.43, Ge36 2.45, Ge33 2.47, Ge56 2.47", "Ge49": "Ge41 2.43, Ge42 2.43, Ge52 2.52, I73 2.52"}, "loewdin_charges_e": {"Ge41": 0.01, "Ge49": 0.13, "mean of all atoms": 0.03}, "gap_eV": {"r²SCAN+rVV10": 1.14, "HSE06-D3(BJ)": 1.56}, "band_edges_from_the_vacuum_eV": {"r²SCAN+rVV10": {"highest_filled": -5.56, "lowest_empty": -4.42}, "HSE06-D3(BJ)": {"highest_filled": -5.81, "lowest_empty": -4.24}}, "dipole_e_Å": -0.6}, {"state": "the arriving gas", "is": "an atom of H", "bonded_neighbours_Å": {"H81": "none"}, "loewdin_charges_e": {"H81": 0.0, "mean of all atoms": 0.0}, "moments_muB": {"molecule": 1.0, "H81": 1.0}}, {"state": "the surface after the step", "is": "a minimum", "energy_eV": -1.12, "lengths_Å": {"Ge49–H81": 1.73, "Ge49–Ge41": 3.3}, "bonded_neighbours_Å": {"Ge41": "H81 1.71, Ge56 2.41, Ge33 2.43, Ge36 2.43", "Ge49": "H81 1.73, Ge52 2.53, Ge42 2.55, I73 2.55", "H81": "Ge41 1.71, Ge49 1.73"}, "loewdin_charges_e": {"Ge41": 0.07, "Ge49": 0.18, "H81": -0.03, "mean of all atoms": 0.03}, "moments_muB": {"cell": 1.0, "Ge41": 0.19, "Ge49": 0.18, "I73": 0.13}, "gap_eV": {"r²SCAN+rVV10": 0.22, "HSE06-D3(BJ)": 0.46}, "band_edges_from_the_vacuum_eV": {"r²SCAN+rVV10": {"highest_filled": -4.98, "lowest_empty": -4.77}, "HSE06-D3(BJ)": {"highest_filled": -5.08, "lowest_empty": -4.62}}, "dipole_e_Å": -0.62, "other_bonds_since_the_reactants": "Ge41–H81 formed"}]}, "structures": {"about": "Positions in Å of the reacting groups and the atoms that hold them, with the vacuum along +z. The minima and saddles are r²SCAN+rVV10's. The slab is periodic in its plane, so two bonded atoms may be printed a cell apart.", "the surface before the step": "Ge33 2.83 5.66 12.70; Ge36 5.66 2.83 12.46; Ge41 4.29 4.15 14.01; Ge42 7.16 7.03 14.01; Ge49 6.13 5.18 15.20; Ge52 7.91 3.40 15.33; Ge56 3.40 2.25 15.32; I73 5.24 6.07 17.38", "the surface after the step": "Ge33 2.76 5.66 12.61; Ge36 5.69 2.85 12.46; Ge41 4.14 4.10 13.85; Ge42 7.12 6.97 14.11; Ge49 6.53 5.19 15.84; Ge52 8.10 3.27 15.33; Ge56 3.28 2.29 15.19; I73 6.59 5.43 18.38; H81 5.00 4.79 15.16"}, "notes_on_the_results": {"doubts": ["The single point of the surface after the step has a force of 0.10 eV/Å, where the run that made its structure had 0.02.", "The program warned of the electronic state or energy of the surface after the step (changed spin)."]}, "run_times": ["r²SCAN+rVV10 relaxation, with the learned potential PET-MAD choosing the steps, 7 runs (80 to 81 atoms): 66 to 764 s each on 16 vCPUs (AMD EPYC, AMD EPYC 9755, Intel Xeon).", "r²SCAN+rVV10 single point, with a search for lower electronic states, 7 runs (80 to 81 atoms): 142 to 791 s each on 16 vCPUs (AMD EPYC, AMD EPYC 9755, Intel Xeon).", "search for the step's paths with the learned potential PET-MAD and D3(BJ), 2 runs (81 atoms): 1,936 to 3,559 s each on 16 vCPUs (AMD EPYC, Intel Xeon).", "starts for a second search with the learned potential PET-MAD and D3(BJ), 2 runs (81 atoms): 172 to 219 s each on 8 vCPUs (AMD EPYC).", "searches for saddles and their ends with a learned potential, and not DFT, 2 runs (81 atoms): 73 to 90 s each on one shared H100.", "search for the lowest product with the learned potential PET-MAD and D3(BJ), 2 runs (81 atoms): 123 to 202 s each on 16 vCPUs (AMD EPYC, Intel Xeon).", "r²SCAN+rVV10 relaxation of a molecule in the DFT code, with the learned potential PET-MAD choosing the steps (1 atoms): 36 s on 8 vCPUs (AMD EPYC).", "r²SCAN+rVV10 single point of a molecule in the DFT code, with a search for lower electronic states (1 atoms): 39 s on 8 vCPUs (AMD EPYC).", "rev-vdW-DF2 single point of a molecule in the DFT code, with a search for lower electronic states (1 atoms): 11 s on 8 vCPUs (AMD EPYC).", "RPBE single point of a molecule in the DFT code, with a search for lower electronic states (1 atoms): 8 s on 8 vCPUs (AMD EPYC).", "HSE06-D3(BJ) single point of a molecule in the DFT code, with a search for lower electronic states (1 atoms): 8 s on 8 vCPUs (AMD EPYC).", "rev-vdW-DF2 single point, with a search for lower electronic states, 5 runs (80 to 81 atoms): 173 to 230 s each on 16 vCPUs (AMD EPYC, Intel Xeon, Intel Xeon 6975P-C).", "RPBE single point, with a search for lower electronic states, 5 runs (80 to 81 atoms): 125 to 279 s each on 16 vCPUs (Intel Xeon, Intel Xeon 6975P-C).", "HSE06-D3(BJ) single point, with a search for lower electronic states, 5 runs (80 to 81 atoms): 23 to 40 s each on one H100.", "r²SCAN+rVV10 force constants by finite differences in the DFT code, 5 runs (80 to 81 atoms): 788 to 3,965 s each on 16 vCPUs (Intel Xeon, Intel Xeon 6975P-C).", "r²SCAN+rVV10 force constants by finite differences in the DFT code (1 atoms): 29 s on 8 vCPUs (AMD EPYC).", "single points on a second search's paths with the learned potential PET-MAD and D3(BJ) (81 atoms): 32 s on 4 vCPUs (AMD EPYC).", "r²SCAN+rVV10 search for saddles and their ends in the DFT code, with the learned potential PET-MAD choosing the steps (81 atoms): 9,384 s on 16 vCPUs (Intel Xeon).", "search for open lines to the bond with the learned potential PET-MAD and D3(BJ) (81 atoms): 206 s on 16 vCPUs (AMD EPYC).", "r²SCAN+rVV10 search for a direct attack in the DFT code, with the learned potential PET-MAD choosing the steps, 8 runs (81 atoms): 790 to 2,354 s each on 16 vCPUs (AMD EPYC 9755, Intel Xeon).", "search for an intact product with the learned potential PET-MAD and D3(BJ) (81 atoms): 183 s on 16 vCPUs (Intel Xeon)."]}